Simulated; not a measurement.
{"formula": "Cs3Au3Tl", "space_group": "C2/m", "property": "Bader charges", "method": {"name": "r²SCAN, with Bader's analysis of the density", "program": "our DFT code", "known_error": "In our tests on over 100 crystals, our DFT code's and VASP's mean charges of an element differed by 0.01 e in the median, and by about 0.3 e at most, in perchlorates, where our DFT code's match a calculation with all the electrons."}, "notes": ["Sites are numbered by element in the order of the structure's list, and are given only where an element's atoms differ by 0.05 e or more.", "A Bader charge is not an oxidation state: in a salt it's usually smaller, and in an alloy it also counts how the atoms share the space.", "Our own script averages the atoms' charges, and gives any maximum of the density on a bond between two like atoms of a non-metal or metalloid to those atoms.", "Electrons between the atoms, as in an electride, count as an atom's unless the density has a maximum there.", "The values leave out spin–orbit coupling."], "values": {"mean_charges_e": {"Cs": 0.72, "Au": -0.76, "Tl": 0.13}, "charges_of_unlike_sites_e": {"Au1": -0.71, "Au2": -0.81, "Au3": -0.77}, "mean_basin_volumes_Å3": {"Cs": 39.2, "Au": 37.8, "Tl": 31.2}}, "structure": {"cell": {"a": 12.87, "b": 5.13, "c": 17.064, "beta": 111.21}, "sites": [["Cs", "4i", 0.0149, 0, 0.2654], ["Cs", "4i", 0.1783, 0, 0.574], ["Cs", "4i", 0.3571, 0, 0.8659], ["Au", "4i", 0.092, 0, 0.9741], ["Au", "4i", 0.323, 0, 0.2665], ["Au", "4i", 0.4807, 0, 0.5792], ["Tl", "4i", 0.3272, 0, 0.0819]], "relaxed_in": "r²SCAN", "starting_structure": "a calculated one from the Alexandria database"}, "ground_state": {"method": "r²SCAN", "program": "our DFT code", "energy_above_hull_meV_per_atom": 30, "magnetic_order": "none"}, "run_times": {"this_property": ["Our DFT code, r²SCAN single point with Bader charges (14 atoms, 200 k-points): 19 s on 16 vCPUs (Intel Xeon)."]}}